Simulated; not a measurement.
{"formula": "RhO2", "space_group": "P4_2/mnm", "property": "phonon spectrum", "method": {"name": "harmonic phonons by finite displacements in r²SCAN", "program": "The DFT code for the forces and phonopy 4.13 for the interpolation, with our own scripts for the force constants and sums", "known_error": "In our tests on crystals that r²SCAN makes magnetic metals, the highest optical frequency at Γ, without any longitudinal shift, was typically 4% from the measured one and at worst 19% (12 crystals), but it gave a stable ferromagnet (hcp Co) a large imaginary mode in two programs."}, "notes": ["The force constants are from frozen waves at 7 distinct wavevectors, on a superlattice that is at least 10 Å across.", "The electrons are smeared by 0.15 eV, which weakens any anomaly that comes from the Fermi surface.", "The sums over the modes are given whether or not the crystal survives to each temperature, and leave out anharmonicity, thermal expansion, the electrons' part and the spins' part.", "The k-points can move a metal's low modes far: in our tests a denser mesh raised one by half in one metal, and made a large imaginary one real in another.", "The spectrum is that of this magnetic state, and weak moments that the real metal lacks could hide an instability.", "An instability that the Fermi surface causes between the calculated wavevectors could be missed, as could a weak one to a uniform strain.", "The Debye temperature is that of a Debye spectrum with the same mean frequency, and can lie far from the usual one, which rests on the sound waves.", "The dispersion's lines are in the reciprocal axes of the conventional cell, and run from Γ up to the wave that doubles the primitive cell. A point with * is interpolated, which is least sure for the lowest branches, and can make a real mode imaginary.", "The remaining notes are on the crystal's structure and ground state.", "Without a U, r²SCAN can turn an insulating oxide or halide with moments into a metal.", "r²SCAN can give a metal moments that are too large, or that the real one lacks, and can choose the wrong order."], "caution": "Some of these results are doubtful; see the notes after them.", "structure": {"cell": {"a": 4.495, "c": 3.089}, "sites": [["Rh", "2a", 0, 0, 0], ["O", "4f", 0.3063, 0.3063, 0]], "relaxed_in": "r²SCAN", "starting_structure": "a measured one from the Crystallography Open Database"}, "values": {"has_imaginary_modes": false, "highest_frequency_cm-1": 734, "optical_frequencies_at_gamma_cm-1": [120, 211, 299, 299, 363, 363, 373, 547, 547, 678, 681, 686, 720, 720, 723], "frequencies_at_zone_boundary_cm-1": {"M": [113, 113, 152, 152, 261, 261, 264, 264, 400, 400, 544, 544, 680, 680, 690, 690, 716, 716], "X": [151, 151, 167, 167, 222, 222, 298, 298, 387, 387, 583, 583, 614, 614, 702, 702, 722, 722], "A": [200, 200, 226, 226, 314, 314, 317, 317, 354, 354, 565, 565, 622, 622, 630, 630, 731, 731], "R": [217, 217, 240, 240, 265, 265, 348, 348, 361, 361, 591, 591, 623, 623, 631, 631, 712, 712], "Z": [220, 220, 238, 238, 301, 301, 335, 335, 361, 361, 557, 557, 627, 627, 628, 628, 728, 728]}, "dispersion_cm-1": {"(ζ, 0, 0)": {"ζ = 0": [0, 0, 0, 120, 211, 299, 299, 363, 363, 373, 547, 547, 678, 681, 686, 720, 720, 723], "ζ = 1/8*": [32, 54, 58, 134, 210, 293, 296, 353, 365, 380, 549, 550, 671, 674, 688, 716, 720, 725], "ζ = 1/4*": [69, 104, 112, 164, 202, 277, 289, 337, 372, 387, 556, 558, 653, 656, 692, 711, 720, 726], "ζ = 3/8*": [110, 144, 156, 183, 193, 253, 286, 318, 381, 390, 569, 572, 629, 631, 697, 706, 720, 725], "ζ = 1/2": [151, 151, 167, 167, 222, 222, 298, 298, 387, 387, 583, 583, 614, 614, 702, 702, 722, 722]}, "(ζ, ζ, 0)": {"ζ = 0": [0, 0, 0, 120, 211, 299, 299, 363, 363, 373, 547, 547, 678, 681, 686, 720, 720, 723], "ζ = 1/8*": [38, 46, 103, 145, 207, 280, 299, 346, 369, 384, 545, 559, 657, 677, 689, 714, 719, 726], "ζ = 1/4*": [73, 97, 185, 191, 192, 232, 294, 318, 382, 395, 541, 586, 621, 673, 693, 704, 718, 724], "ζ = 3/8*": [100, 138, 155, 165, 233, 244, 280, 285, 395, 400, 542, 557, 657, 676, 692, 694, 717, 719], "ζ = 1/2": [113, 113, 152, 152, 261, 261, 264, 264, 400, 400, 544, 544, 680, 680, 690, 690, 716, 716]}, "(0, 0, ζ)": {"ζ = 0": [0, 0, 0, 120, 211, 299, 299, 363, 363, 373, 547, 547, 678, 681, 686, 720, 720, 723], "ζ = 1/8*": [58, 58, 121, 157, 234, 294, 294, 356, 356, 374, 549, 549, 666, 671, 694, 703, 703, 729], "ζ = 1/4*": [119, 119, 226, 231, 284, 284, 288, 336, 336, 373, 550, 550, 646, 658, 667, 667, 703, 734], "ζ = 3/8*": [178, 178, 267, 267, 289, 311, 311, 318, 343, 362, 552, 552, 630, 639, 639, 641, 716, 734], "ζ = 1/2": [220, 220, 238, 238, 301, 301, 335, 335, 361, 361, 557, 557, 627, 627, 628, 628, 728, 728]}}, "density_of_states": {"bin_width_cm-1": 40, "percent_of_modes": [0, 1, 2, 4, 6, 11, 5, 11, 9, 7, 0, 0, 0, 4, 7, 9, 8, 12, 3]}, "mean_frequency_cm-1": 433, "mean_frequency_by_element_cm-1": {"Rh": 270, "O": 515}, "debye_temperature_of_the_mean_frequency_K": 831, "widest_gap_cm-1": 141, "branch_groups": [{"branches": 10, "range_cm-1": [0, 400], "kinetic_energy_percent": {"Rh": 55, "O": 45}}, {"branches": 8, "range_cm-1": [541, 734], "kinetic_energy_percent": {"O": 94}}], "zero_point_energy_meV_per_atom": 80.6, "vibrational_free_energy_meV_per_atom": {"50 K": 81, "100 K": 80, "200 K": 74, "298 K": 63, "600 K": -7, "1000 K": -152}, "vibrational_entropy_J_per_K_mol_atoms": {"50 K": 0.4, "100 K": 2.4, "200 K": 8.5, "298 K": 14.5, "600 K": 28.6, "1000 K": 40.6}, "isochoric_heat_capacity_J_per_K_mol_atoms": {"50 K": 1.2, "100 K": 5.3, "200 K": 12.7, "298 K": 17.3, "600 K": 22.5, "1000 K": 24.0}, "isochoric_specific_heat_at_298_K_J_per_g_K": 0.384, "mean_on_site_force_constant_N_per_m": {"Rh": 549, "O": 281}, "rms_displacement_along_one_axis_at_298_K_Å": {"Rh": 0.046, "O": 0.067}, "rms_displacement_along_one_axis_at_0_K_Å": {"Rh": 0.027, "O": 0.05}, "rms_displacement_by_axis_at_298_K_Å": {"Rh": {"c": 0.043, "perpendicular to c": 0.047}, "O": {"c": 0.057, "perpendicular to c": 0.071}}}, "measured": ["Measured: standard entropy 45.12 J/(mol K) (298.15 K, second-law value from solid-state emf at 850-1050 K)."], "ground_state": {"method": "r²SCAN", "program": "dft", "energy_above_hull_meV_per_atom": 0, "magnetic_order": "ferromagnetic", "kind_of_order_is_decided_in_this_method": false}, "notes_on_the_results": {"notes": ["The zone's boundary is listed only where a wave doubles the cell. The softest mode there has 84% of its kinetic energy on Rh and 16% on O, and moves the atoms mostly perpendicular to c. Rh moves furthest.", "It's calculated as a metal, without LO–TO splitting, so if the real crystal has a gap, the top of each band of modes may be too low.", "The forces are those of its calculated ferromagnetic order at 0 K.", "The remaining notes are on the crystal's structure and ground state.", "The magnetic order is undecided, since the lowest states are too close to rank with confidence.", "The ground state leaves out spin–orbit coupling, which is strong on Rh, and can change or remove the moments, and with them the order and any gap."]}, "run_times": {"this_property": ["r²SCAN single point (6 atoms, 1,536 k-points, spin-polarised): 23 s on 4 vCPUs (AMD EPYC).", "r²SCAN single point, 22 runs (spin-polarised): from 22 s (6 atoms, 1,536 k-points) to 2.3 min (24 atoms, 384 k-points) on 16 vCPUs (AMD EPYC), summing to 25 min.", "phonopy, phonon spectrum and thermal properties from given force constants (6 atoms): 2 s on 4 vCPUs (AMD EPYC).", "phonopy, phonon density of states from given force constants (6 atoms): 2 s on 4 vCPUs (AMD EPYC).", "phonopy, phonon dispersion from given force constants (6 atoms): 2 s on 4 vCPUs (AMD EPYC).", "Together these used 6.6 vCPU-hours."]}}